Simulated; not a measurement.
{"molecule": "YBr3", "what": "The cross section and rate for the ionisation of yttrium tribromide by electrons, with its polarisability, in the gas", "formula": "Br3Y", "about": "Each species is calculated as one molecule in vacuum, in its lowest form found. Molecules are chosen to fill series, and some have never been made.", "series": ["The ions of MBr3, in the gas", "The ions of YX3, in the gas", "The ions of YCp₃₋ₙBrₙ, in the gas", "The ions of YCl₃₋ₙBrₙ, in the gas", "The ions of YBrₙ, in the gas", "The ions of YBr₃₋ₙ(NH2)ₙ, in the gas"], "method": {"structure": "The lowest form found of the neutral, a singlet, from starts that the learned potential OrbMol-v2 proposed. It was relaxed in ωB97X-D3(BJ), in PySCF.", "cross_section": "The binary-encounter-Bethe (BEB) model of Kim and Rudd (Phys. Rev. A 50, 3954), a formula with no fitted constant, on the binding and kinetic energies of Hartree–Fock orbitals from PySCF 2.15.1. Those are in def2-TZVP. The level with the largest share (94%) of the orbital that ωB97X-D3(BJ)'s ion lacks is moved to ωB97M-V's vertical ionisation energy, as is any that lies above that, and the others keep Hartree–Fock's energies, which are often too deep. The rates depend strongly on those levels, so they're rougher than the peak. It's the total over all the ions that a collision gives, but leaves out excitation followed by autoionisation. Orbitals of like energies are listed together. Atoms beyond Ne have that basis uncontracted, and SBKJC core potentials, after Huo and Kim (Chem. Phys. Lett. 319, 576). Ionisation from those cores is left out.", "on_G₀W₀'s_levels": "The same sum, on ωB97X-D3(BJ)'s orbitals in that basis, with their binding energies from PySCF's G₀W₀ (density-fitted, by analytic continuation), and with no level moved. Each estimates a band of the photoelectron spectrum, without spin–orbit coupling, though beyond about 20 eV a real band often breaks up into satellites. Levels that DFT puts deeper than 40 eV only keep DFT's energies, and are marked so. A level's make-up is Löwdin's, in the free atoms' orbitals.", "dipole_and_polarisability": "ωB97M-V without its VV10 term, in PySCF, with all electrons in x2c-TZVPPall and diffuse functions. The polarisability is the electronic part alone, from the dipole in small static fields."}, "checks_against_measurements": ["On 1 measured peak cross section of a transition metal's compound, BEB on Hartree–Fock's levels is off by 0.30 Å² (2.0%), but that is too few to judge. BEB on G₀W₀'s levels is off by 9.7%.", "The rates, and the cross sections away from the peak, aren't checked.", "On 23 measured first photoelectron bands of transition metals' compounds (mostly closed shells), G₀W₀ is off by a mean of 0.25 eV (2.6%) and at most 0.7 eV, which passes the limit of 5% that was set beforehand. Their deeper levels aren't checked.", "On 16 measured polarisabilities (of hydrides, halides, three metallocenes and OsO4), ωB97M-V is off by a mean of 0.31 Å³ (3.6%), which passes the limit of 6% that was set beforehand, as do its trends. It had no case like this one, so this counts as unchecked."], "vertical_ionisation_energy_eV": {"ωB97M-V": 10.7, "PBE0-D3(BJ)": 10.15, "r²SCAN-D4": 9.91, "B2GP-PLYP-D3(BJ)": 10.47, "CCSD(T)": 10.74}, "Hartree–Fock_orbitals_[binding_eV,kinetic_eV,electrons]": [[11.3, 17.8, 2, "moved to the ionisation energy"], [11.7, 17.2, 10], [12.4, 19.9, 4], [13.0, 18.3, 2], [27.4, 14.9, 4], [27.7, 13.3, 2], [37.8, 35.8, 6], [63.0, 24.4, 2]], "BEB_cross_section_Å²": {"12 eV": 0.389, "15 eV": 3.39, "20 eV": 7.66, "30 eV": 12.3, "50 eV": 15.3, "70 eV": 15.5, "100 eV": 14.6, "200 eV": 11.0, "500 eV": 6.17, "1000 eV": 3.68}, "its_peak": {"eV": 62, "Å²": 15.6}, "BEB_rate_coefficient_for_Maxwellian_electrons_m³_per_s": {"kT = 2 eV": {"value": 4.3e-16, "with_the_methods'_highest_and_lowest_ionisation_energies": [4.3e-16, 5e-16]}, "kT = 3 eV": {"value": 3.9e-15, "with_the_methods'_highest_and_lowest_ionisation_energies": [3.9e-15, 4.3e-15]}, "kT = 5 eV": {"value": 2.6e-14, "with_the_methods'_highest_and_lowest_ionisation_energies": [2.6e-14, 2.7e-14]}, "kT = 10 eV": {"value": 1.3e-13, "with_the_methods'_highest_and_lowest_ionisation_energies": [1.3e-13, 1.3e-13]}}, "on_G₀W₀'s_levels": {"G₀W₀_levels_[binding_eV,kinetic_eV,electrons,make-up]": [[10.7, 18.1, 2, "100% Br 4p"], [11.1, 17.5, 10, "93% Br 4p"], [11.7, 20.0, 4, "82% Br 4p"], [12.3, 18.5, 2, "85% Br 4p"], [23.3, 14.5, 6, "90% Br 4s"], [34.2, 35.8, 6, "98% Y 4p"], [55.9, 24.6, 2, "99% Y 4s", "DFT's"]], "BEB_cross_section_Å²": {"12 eV": 0.85, "15 eV": 4.32, "20 eV": 8.83, "30 eV": 13.9, "50 eV": 17.1, "70 eV": 17.2, "100 eV": 16.0, "200 eV": 11.9, "500 eV": 6.67, "1000 eV": 3.96}, "its_peak": {"eV": 60, "Å²": 17.3}, "BEB_rate_coefficient_for_Maxwellian_electrons_m³_per_s": {"kT = 2 eV": 5.8e-16, "kT = 3 eV": 5e-15, "kT = 5 eV": 3.1e-14, "kT = 10 eV": 1.4e-13}, "agreement": "Its first level, at 10.73 eV, is within 1% of ωB97M-V's vertical ionisation energy without its spin–orbit shift. Its peak is 11% above that on Hartree–Fock's levels, and its rate at kT = 3 eV is 26% above theirs."}, "in_ωB97M-V": {"dipole_moment_D": 0.0, "mean_polarisability_Å³": 15.4}, "atoms_in_ωB97X-D3(BJ)_Å": "Y 0.000 0.000 0.000; Br 1.231 -1.509 -1.681; Br 0.043 2.555 -0.296; Br -1.275 -1.047 1.975", "run_times": ["ωB97X-D3(BJ) relaxations of a neutral species, with its vibrations, and its single points in four functionals and with spin–orbit coupling, and its ions at that structure, its Hartree–Fock orbitals and its dipole in small fields, in PySCF (4 atoms): 405 s on 8 vCPUs (AMD EPYC).", "ωB97X-D3(BJ) single points of a neutral and its cation, with the neutral's Hartree–Fock orbitals and G0W0 levels, in PySCF (4 atoms): 125 s on 4 vCPUs (AMD EPYC)."]}